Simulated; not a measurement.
{"formula": "InSbF6", "space_group": "C2/m", "property": "band gap", "method": {"name": "HSE06, without phonons or spin–orbit coupling, but for the values that name the coupling", "program": "dft", "known_error": "In our tests on ten ionic halides to which it gave 4 to 6 eV, HSE06 was 1.1 to 2.6 eV narrower than the measured band gap."}, "notes": ["The change that spin–orbit coupling makes to the gap is from HSE06 made self-consistent with it.", "Coordinates of k are in the reciprocal axes of the conventional cell."], "structure": {"cell": {"a": 10.027, "b": 6.043, "c": 5.787, "beta": 125.07}, "sites": [["In", "2a", 0, 0, 0], ["Sb", "2d", 0, 0.5, 0.5], ["F", "4i", 0.243, 0, 0.1372], ["F", "8j", 0.0526, 0.2437, 0.2955]], "relaxed_in": "r²SCAN", "starting_structure": "a calculated one from the Alexandria database"}, "values": {"band_gap_eV": 4.28, "gap_type": "indirect", "valence_top_at": "zone-boundary point k = (0.5, 0.5, −0.5)", "conduction_bottom_at": "zone-boundary point k = (1, 0, −0.5)", "least_direct_gap_eV": 4.86, "least_direct_gap_at": "zone-boundary point k = (0.5, 0.5, 0)", "band_gap_with_spin_orbit_eV": 4.24, "least_direct_gap_with_spin_orbit_eV": 4.83}, "ground_state": {"method": "r²SCAN", "program": "dft", "energy_above_hull_meV_per_atom": 97, "band_gap_eV": 3.43, "band_gap_with_spin_orbit_eV": 3.4, "magnetic_order": "none"}, "run_times": {"this_property": ["HSE06 single point with band energies, 2 runs (8 atoms): 8 s (3×3×3 k-mesh, bands at 3 k-points) and 15 s (45 k-points, bands at 7 k-points) on 16 vCPUs (AMD EPYC).", "HSE06+SOC single point with band energies (8 atoms, 3×3×3 k-mesh, bands at 3 k-points): 35 s on 16 vCPUs (AMD EPYC).", "Together these used 15 vCPU-minutes."]}}